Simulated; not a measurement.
{"formula": "CuHg2BS4", "space_group": "I-4", "property": "large polarons", "method": {"name": "r²SCAN, by Fröhlich's model and Feynman's solution of it, from the band masses, the Born charges and the vibrations at Γ", "program": "dft", "known_error": "In our tests on six simple semiconductors and halides, the electrons' coupling lay within 20% of the value that follows from measurements in five (listed by Devreese, arXiv:cond-mat/0004497) and was half of it in CuCl (whose measured phonon we took from memory), and holes, edges of d or f bands and compounds of Pb, Bi or Po weren't tested."}, "notes": ["Spin–orbit coupling is left out. Where an edge is made of the levels of Hg, other than s levels, it can change that carrier's mass severalfold, and the other values change with the mass.", "Masses are in electron masses, at the polar phonons' energy from each band edge, and α is the Fröhlich coupling. The model leaves out short-range forces, which can trap a carrier whatever its α.", "The remaining notes are on the crystal's structure and ground state.", "r²SCAN puts Cu's and Ag's filled d levels too high, so such a compound's gap is typically 0.6 to 1.1 eV too narrow, and can close."], "caution": "Some of these results are doubtful; see the notes after them.", "structure": {"cell": {"a": 5.493, "c": 10.195}, "sites": [["Cu", "2a", 0, 0, 0], ["Hg", "2b", 0, 0, 0.5], ["Hg", "2c", 0, 0.5, 0.25], ["B", "2d", 0, 0.5, 0.75], ["S", "8g", 0.1786, 0.2794, 0.8638]], "relaxed_in": "r²SCAN", "starting_structure": "a calculated one from the Alexandria database"}, "values": {"electron_frohlich_coupling": 0.442, "electron_polaron_binding_meV": 8.7, "electron_polaron_mass_m_e": 0.11, "hole_frohlich_coupling": 0.999, "hole_polaron_binding_meV": 20, "hole_polaron_mass_m_e": 0.89, "mean_longitudinal_polar_phonon_meV": 20}, "ground_state": {"method": "r²SCAN", "program": "dft", "energy_above_hull_meV_per_atom": 34, "magnetic_order": "none"}, "notes_on_the_results": {"notes": ["ε∞ is 10.06 and ε₀ is 19.0, and 1/ε∞ − 1/ε₀, as a mean over directions, is 0.0471. The longitudinal polar modes that screen most lie between 7 and 73 meV. One mean stands for them only roughly.", "Electrons, at Γ: the conductivity mass is 0.11, and α uses ⟨√m⟩² = 0.11. Summed over the polar modes, α is 0.44, and with a mean phonon of 20 meV the length √(ħ/2mω) is 42.5 Å. The polaron is bound by 8.7 meV, and its mass is 0.11.", "Holes, at Γ: the conductivity mass is 0.72, and α uses ⟨√m⟩² = 0.58, over 2 bands. Summed over the polar modes, α is 1.00, and with a mean phonon of 20 meV the length √(ħ/2mω) is 18.2 Å. The polaron is bound by 20.0 meV, and its mass is 0.89. With the band's anisotropy, the coupling is taken to add to the polaron's mass as α = 1.17 would in a round band. By direction and band, the masses run from about 0.10 to 2.3 or more, so one mass stands for them only roughly.", "With so narrow a calculated gap, ε∞ and a light band's mass can be far off, and the polarons' values with them."]}, "run_times": {"this_property": ["r²SCAN DFPT Γ-point phonons, permittivity and Born charges with their ground state (8 atoms, 245 k-points, further k-points of its own for the field's response): 68 s on 16 vCPUs (AMD EPYC).", "r²SCAN single point with band energies, 2 runs (8 atoms, 144 k-points): 9 s (bands at 10 k-points) and 14 s (bands at 49 k-points) on 4 vCPUs (AMD EPYC).", "Together these used 20 vCPU-minutes."]}}